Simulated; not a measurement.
{"formula": "SrSeO3", "space_group": "P2_1/m", "property": "dielectric response", "method": {"name": "r²SCAN perturbation theory, at 0 K", "program": "dft", "known_error": "In our tests against measurements, in r²SCAN, electronic permittivities of main-group and closed-shell compounds were typically 4% too high (65 crystals), and static ones under 20 were 4% off (85, mostly measured at room temperature)."}, "notes": ["The indices and the reflectance, at normal incidence, hold well below the gap and above the vibrations, and the polarisability is by Clausius and Mossotti's relation. A single permittivity is a mean over directions, and the single index and the reflectance follow from the mean electronic permittivity. The principal indices are listed lowest first, and the birefringence is their spread.", "Tensors have x along a and y in the plane of a and b, and a Born tensor is that of the atom at its site's listed position, with a row for each direction of the field. An element's sites are numbered in the structure's order.", "The listed frequencies are harmonic, at Γ and transverse, with each degenerate set given once. Stability away from Γ wasn't calculated.", "The remaining notes are on the crystal's structure and ground state.", "The gap in r²SCAN is typically 20 to 30% too narrow, by our tests."], "structure": {"cell": {"a": 4.469, "b": 5.476, "c": 6.55, "beta": 107.23}, "sites": [["Sr", "2e", 0.1563, 0.25, 0.2997], ["Se", "2e", 0.4326, 0.25, 0.8422], ["O", "2e", 0.8275, 0.25, 0.8899], ["O", "4f", 0.3222, 0.0103, 0.6708]], "relaxed_in": "r²SCAN", "starting_structure": "a measured one from the Crystallography Open Database"}, "values": {"static_permittivity": 11.6, "electronic_permittivity": 3.24, "ionic_permittivity": 8.39, "refractive_index": 1.8, "principal_refractive_indices": [1.731, 1.819, 1.851], "birefringence": 0.119, "reflectance_below_the_gap": 0.082, "electronic_polarisability_Å3_per_formula_unit": 7.82, "static_permittivity_tensor": [[8.15, 0, 0.5], [0, 18.5, 0], [0.5, 0, 8.29]], "electronic_permittivity_tensor": [[3.34, 0, 0.17], [0, 3.31, 0], [0.17, 0, 3.09]], "born_charges_e": [{"site": "Sr", "mean": 2.57, "tensor": [[2.58, 0, 0.11], [0, 2.49, 0], [0.05, 0, 2.66]]}, {"site": "Se", "mean": 2.47, "tensor": [[2.63, 0, 0.65], [0, 2.82, 0], [0.62, 0, 1.95]]}, {"site": "O1", "mean": -1.69, "tensor": [[-2.67, 0, -0.16], [0, -1.18, 0], [-0.63, 0, -1.23]]}, {"site": "O2", "mean": -1.67, "tensor": [[-1.27, -0.29, -0.3], [-0.04, -2.06, -0.75], [-0.02, -0.26, -1.69]]}], "infrared_active_frequencies_cm-1": [66, 136, 156, 158, 189, 229, 359, 401, 438, 705, 724, 796], "permittivity_that_each_adds": [4.06, 1.12, 1.22, 0.13, 0.5, 0.26, 0.08, 0.17, 0.25, 0.27, 0.28, 0.04], "other_optical_frequencies_cm-1": [85, 87, 110, 113, 126, 160, 176, 215, 216, 372, 392, 458, 738, 743, 808], "highest_polar_longitudinal_frequency_cm-1": 823}, "ground_state": {"method": "r²SCAN", "program": "dft", "energy_above_hull_meV_per_atom": 0, "magnetic_order": "none"}, "notes_on_the_results": {"notes": ["Of the 8.39 that the ions add to the mean permittivity, 4.06 comes from the vibration at 66 cm⁻¹ (kinetic energy 57% O, 32% Sr and 11% Se), 1.22 from that at 156 cm⁻¹ (59% Sr, 26% Se and 15% O) and 1.12 from that at 136 cm⁻¹ (56% Sr, 29% Se and 16% O). The polar vibrations' mean frequency, weighted by what each adds and taken over inverse squares, is 89 cm⁻¹.", "The lowest optical vibration's kinetic energy is 57% O, 32% Sr and 11% Se, and the highest one's 88% O and 12% Se.", "The structure's symmetry forbids piezoelectricity."]}, "run_times": {"this_property": ["r²SCAN DFPT Γ-point phonons, permittivity and Born charges with their ground state (10 atoms, 60 k-points, 60-point k-mesh for the density and further k-points of its own for the field's response): 18 s on 16 vCPUs (AMD EPYC)."]}}